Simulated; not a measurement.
{"series": "Ions by the loss of X from InMeX2, in the gas", "what_changes": "the ligand X", "about": "These values are gathered from the members' own records, and the series may have further members that aren't given here. A pair of members is compared in the methods that have both. The methods disagree on it if two put it in opposite orders, each by more than any stated margin, and it's otherwise too close to tell if one is within that margin. Signs are counted likewise. A percentage is null where the mean size is within the margin. Agreement between methods doesn't show that they're right.", "quantities": [{"quantity": "the threshold at 0 K of dissociative attachment, with the electron on what is lost, in eV", "methods_and_checks": ["A threshold is the least energy that an electron has to bring for the parts at rest, with no barrier or resonance calculated, and a negative one means that the step gives out energy. Single points in PySCF, in a triple-zeta basis with diffuse functions (quadruple zeta for CCSD(T)), on ωB97X-D3(BJ) structures, with a shared spin–orbit shift and, unless the value is vertical, zero-point energy. A member may never have been made. Each ion has the lowest form that any start reached. Other isomers weren't searched for, and may lie lower. Thresholds of attachment aren't checked against measurements."], "members": [{"member": "e⁻ + InH2Me → InHMe + H⁻ (X = H)", "ωB97M-V": 2.29, "PBE0-D3(BJ)": 2.31, "r²SCAN-D4": 2.23, "B2GP-PLYP-D3(BJ)": 2.43, "CCSD(T)": 2.31}, {"member": "e⁻ + InMeF2 → InMeF + F⁻ (X = F)", "ωB97M-V": 1.46, "PBE0-D3(BJ)": 1.39, "r²SCAN-D4": 1.41, "B2GP-PLYP-D3(BJ)": 1.36, "CCSD(T)": 1.48}, {"member": "e⁻ + InMeCl2 → InMeCl + Cl⁻ (X = Cl)", "ωB97M-V": 0.39, "PBE0-D3(BJ)": 0.36, "r²SCAN-D4": 0.3, "B2GP-PLYP-D3(BJ)": 0.37, "CCSD(T)": 0.42}, {"member": "e⁻ + InMeBr2 → InMeBr + Br⁻ (X = Br)", "ωB97M-V": 0.15, "PBE0-D3(BJ)": 0.13, "r²SCAN-D4": 0.07, "B2GP-PLYP-D3(BJ)": 0.17, "CCSD(T)": 0.16}, {"member": "e⁻ + InMeI2 → InMeI + I⁻ (X = I)", "ωB97M-V": -0.14, "PBE0-D3(BJ)": -0.14, "r²SCAN-D4": -0.23, "B2GP-PLYP-D3(BJ)": -0.06, "CCSD(T)": -0.14}, {"member": "e⁻ + InMe(NH2)2 → InMe(NH2) + NH2⁻ (X = NH2, amido)", "ωB97M-V": 2.51, "PBE0-D3(BJ)": 2.47, "r²SCAN-D4": 2.36, "B2GP-PLYP-D3(BJ)": 2.46, "CCSD(T)": 2.46}, {"member": "e⁻ + InMe(NMe2)2 → InMe(NMe2) + NMe2⁻ (X = NMe2, dimethylamido)", "ωB97M-V": 2.03, "PBE0-D3(BJ)": 1.92, "r²SCAN-D4": 1.76, "B2GP-PLYP-D3(BJ)": 2.03}, {"member": "e⁻ + InMe(OH)2 → InMe(OH) + OH⁻ (X = OH, hydroxo)", "ωB97M-V": 2.04, "PBE0-D3(BJ)": 2.0, "r²SCAN-D4": 1.95, "B2GP-PLYP-D3(BJ)": 1.97, "CCSD(T)": 2.03}, {"member": "e⁻ + InMe(OMe)2 → InMe(OMe) + OCH3⁻ (X = OMe, methoxo)", "ωB97M-V": 1.59, "PBE0-D3(BJ)": 1.48, "r²SCAN-D4": 1.41, "B2GP-PLYP-D3(BJ)": 1.58, "CCSD(T)": 1.65}], "agreement": {"margin": 0.05, "all methods": {"on_each_member's_sign": {"agree": 9, "disagree": 0}, "on_each_pair's_order": {"agree": 33, "disagree": 1, "too_close_to_tell": 2}}, "PBE0-D3(BJ) against ωB97M-V": {"on_each_member's_sign": {"agree": 9, "disagree": 0}, "on_each_pair's_order": {"agree": 35, "disagree": 0, "too_close_to_tell": 1}, "mean_difference": -0.0444, "mean_absolute_difference_as_percent_of_the_mean_size": 3.5, "mean_absolute_difference_in_changes_between_members_as_percent_of_their_mean_size": 4.6}, "r²SCAN-D4 against ωB97M-V": {"on_each_member's_sign": {"agree": 9, "disagree": 0}, "on_each_pair's_order": {"agree": 34, "disagree": 0, "too_close_to_tell": 2}, "mean_difference": -0.118, "mean_absolute_difference_as_percent_of_the_mean_size": 8.4, "mean_absolute_difference_in_changes_between_members_as_percent_of_their_mean_size": 6.6}, "B2GP-PLYP-D3(BJ) against ωB97M-V": {"on_each_member's_sign": {"agree": 9, "disagree": 0}, "on_each_pair's_order": {"agree": 34, "disagree": 0, "too_close_to_tell": 2}, "mean_difference": -0.00111, "mean_absolute_difference_as_percent_of_the_mean_size": 3.9, "mean_absolute_difference_in_changes_between_members_as_percent_of_their_mean_size": 7.5}, "CCSD(T) against ωB97M-V": {"on_each_member's_sign": {"agree": 8, "disagree": 0}, "on_each_pair's_order": {"agree": 28, "disagree": 0}, "mean_difference": 0.01, "mean_absolute_difference_as_percent_of_the_mean_size": 1.9, "mean_absolute_difference_in_changes_between_members_as_percent_of_their_mean_size": 3.0}}}, {"quantity": "the threshold at 0 K of dissociative ionisation, in eV", "methods_and_checks": ["A threshold is the least energy that an electron has to bring for the parts at rest, with no barrier or resonance calculated, and a negative one means that the step gives out energy. Single points in PySCF, in a triple-zeta basis with diffuse functions (quadruple zeta for CCSD(T)), on ωB97X-D3(BJ) structures, with a shared spin–orbit shift and, unless the value is vertical, zero-point energy. A member may never have been made. Each ion has the lowest form that any start reached. Other isomers weren't searched for, and may lie lower. The check that follows covers only the members that are marked as within it. On 16 measured thresholds of dissociative ionisation (of halomethanes, three hydrides and three carbonyls), ωB97M-V is off by a mean of 0.25 eV (2.1%), which passes the limit of 3% that was set beforehand, as do its trends."], "members": [{"member": "e⁻ + InH2Me → InHMe⁺ + H + 2 e⁻ (X = H)", "ωB97M-V": 9.27, "PBE0-D3(BJ)": 9.13, "r²SCAN-D4": 9.22, "B2GP-PLYP-D3(BJ)": 9.12, "CCSD(T)": 9.27}, {"member": "e⁻ + InMeF2 → InMeF⁺ + F + 2 e⁻ (X = F)", "ωB97M-V": 11.95, "PBE0-D3(BJ)": 11.79, "r²SCAN-D4": 11.96, "B2GP-PLYP-D3(BJ)": 11.9, "CCSD(T)": 12.02}, {"member": "e⁻ + InMeCl2 → InMeCl⁺ + Cl + 2 e⁻ (X = Cl)", "ωB97M-V": 10.89, "PBE0-D3(BJ)": 10.82, "r²SCAN-D4": 10.91, "B2GP-PLYP-D3(BJ)": 10.8, "CCSD(T)": 10.89}, {"member": "e⁻ + InMeBr2 → InMeBr⁺ + Br + 2 e⁻ (X = Br)", "ωB97M-V": 10.2, "PBE0-D3(BJ)": 10.22, "r²SCAN-D4": 10.32, "B2GP-PLYP-D3(BJ)": 10.21, "CCSD(T)": 10.26}, {"member": "e⁻ + InMeI2 → InMeI⁺ + I + 2 e⁻ (X = I)", "ωB97M-V": 9.44, "PBE0-D3(BJ)": 9.49, "r²SCAN-D4": 9.53, "B2GP-PLYP-D3(BJ)": 9.47, "CCSD(T)": 9.47}, {"member": "e⁻ + InMe(NH2)2 → InMe(NH2)⁺ + NH2 + 2 e⁻ (X = NH2, amido)", "ωB97M-V": 9.38, "PBE0-D3(BJ)": 9.22, "r²SCAN-D4": 9.2, "B2GP-PLYP-D3(BJ)": 9.31, "CCSD(T)": 9.44}, {"member": "e⁻ + InMe(NMe2)2 → InMe(NMe2)⁺ + NMe2 + 2 e⁻ (X = NMe2, dimethylamido)", "ωB97M-V": 8.6, "PBE0-D3(BJ)": 8.42, "r²SCAN-D4": 8.35, "B2GP-PLYP-D3(BJ)": 8.56}, {"member": "e⁻ + InMe(OH)2 → InMe(OH)⁺ + OH + 2 e⁻ (X = OH, hydroxo)", "ωB97M-V": 10.4, "PBE0-D3(BJ)": 10.24, "r²SCAN-D4": 10.33, "B2GP-PLYP-D3(BJ)": 10.36, "CCSD(T)": 10.5}, {"member": "e⁻ + InMe(OMe)2 → InMe(OMe)⁺ + OCH3 + 2 e⁻ (X = OMe, methoxo)", "ωB97M-V": 9.63, "PBE0-D3(BJ)": 9.44, "r²SCAN-D4": 9.47, "B2GP-PLYP-D3(BJ)": 9.62, "CCSD(T)": 9.79}], "agreement": {"margin": 0.05, "all methods": {"on_each_member's_sign": {"agree": 9, "disagree": 0}, "on_each_pair's_order": {"agree": 32, "disagree": 1, "too_close_to_tell": 3}}, "PBE0-D3(BJ) against ωB97M-V": {"on_each_member's_sign": {"agree": 9, "disagree": 0}, "on_each_pair's_order": {"agree": 34, "disagree": 0, "too_close_to_tell": 2}, "mean_difference": -0.11, "mean_absolute_difference_as_percent_of_the_mean_size": 1.3, "mean_absolute_difference_in_changes_between_members_as_percent_of_their_mean_size": 8.4}, "r²SCAN-D4 against ωB97M-V": {"on_each_member's_sign": {"agree": 9, "disagree": 0}, "on_each_pair's_order": {"agree": 33, "disagree": 1, "too_close_to_tell": 2}, "mean_difference": -0.0522, "mean_absolute_difference_as_percent_of_the_mean_size": 1.1, "mean_absolute_difference_in_changes_between_members_as_percent_of_their_mean_size": 13.0}, "B2GP-PLYP-D3(BJ) against ωB97M-V": {"on_each_member's_sign": {"agree": 9, "disagree": 0}, "on_each_pair's_order": {"agree": 36, "disagree": 0}, "mean_difference": -0.0456, "mean_absolute_difference_as_percent_of_the_mean_size": 0.5, "mean_absolute_difference_in_changes_between_members_as_percent_of_their_mean_size": 5.5}, "CCSD(T) against ωB97M-V": {"on_each_member's_sign": {"agree": 8, "disagree": 0}, "on_each_pair's_order": {"agree": 27, "disagree": 0, "too_close_to_tell": 1}, "mean_difference": 0.06, "mean_absolute_difference_as_percent_of_the_mean_size": 0.6, "mean_absolute_difference_in_changes_between_members_as_percent_of_their_mean_size": 5.8}}}, {"quantity": "the threshold at 0 K of dissociative attachment, with the electron on what remains, in eV", "methods_and_checks": ["A threshold is the least energy that an electron has to bring for the parts at rest, with no barrier or resonance calculated, and a negative one means that the step gives out energy. Single points in PySCF, in a triple-zeta basis with diffuse functions (quadruple zeta for CCSD(T)), on ωB97X-D3(BJ) structures, with a shared spin–orbit shift and, unless the value is vertical, zero-point energy. A member may never have been made. Each ion has the lowest form that any start reached. Other isomers weren't searched for, and may lie lower. Thresholds of attachment aren't checked against measurements."], "members": [{"member": "e⁻ + InH2Me → InHMe⁻ + H (X = H)", "ωB97M-V": 1.8, "PBE0-D3(BJ)": 1.69, "r²SCAN-D4": 1.7, "B2GP-PLYP-D3(BJ)": 1.69, "CCSD(T)": 1.7}, {"member": "e⁻ + InMeF2 → InMeF⁻ + F (X = F)", "ωB97M-V": 2.88, "PBE0-D3(BJ)": 2.8, "r²SCAN-D4": 2.91, "B2GP-PLYP-D3(BJ)": 2.82, "CCSD(T)": 2.86}, {"member": "e⁻ + InMeCl2 → InMeCl⁻ + Cl (X = Cl)", "ωB97M-V": 1.86, "PBE0-D3(BJ)": 1.87, "r²SCAN-D4": 1.89, "B2GP-PLYP-D3(BJ)": 1.78, "CCSD(T)": 1.77}, {"member": "e⁻ + InMeBr2 → InMeBr⁻ + Br (X = Br)", "ωB97M-V": 1.21, "PBE0-D3(BJ)": 1.33, "r²SCAN-D4": 1.36, "B2GP-PLYP-D3(BJ)": 1.25, "CCSD(T)": 1.19}, {"member": "e⁻ + InMeI2 → InMeI⁻ + I (X = I)", "ωB97M-V": 0.53, "PBE0-D3(BJ)": 0.69, "r²SCAN-D4": 0.66, "B2GP-PLYP-D3(BJ)": 0.64, "CCSD(T)": 0.5}, {"member": "e⁻ + InMe(NH2)2 → InMe(NH2)⁻ + NH2 (X = NH2, amido)", "note": "InMe(NH2)⁻ keeps 1 imaginary mode, of up to 123i cm⁻¹, which pushing the atoms that way didn't remove.", "ωB97M-V": 1.69, "PBE0-D3(BJ)": 1.62, "r²SCAN-D4": 1.48, "B2GP-PLYP-D3(BJ)": 1.62, "CCSD(T)": 1.63}, {"member": "e⁻ + InMe(NMe2)2 → InMe(NMe2)⁻ + NMe2 (X = NMe2, dimethylamido)", "ωB97M-V": 0.88, "PBE0-D3(BJ)": 0.78, "r²SCAN-D4": 0.61, "B2GP-PLYP-D3(BJ)": 0.9}, {"member": "e⁻ + InMe(OH)2 → InMe(OH)⁻ + OH (X = OH, hydroxo)", "ωB97M-V": 2.1, "PBE0-D3(BJ)": 2.03, "r²SCAN-D4": 2.03, "B2GP-PLYP-D3(BJ)": 2.07, "CCSD(T)": 2.1}, {"member": "e⁻ + InMe(OMe)2 → InMe(OMe)⁻ + OCH3 (X = OMe, methoxo)", "ωB97M-V": 1.32, "PBE0-D3(BJ)": 1.22, "r²SCAN-D4": 1.18, "B2GP-PLYP-D3(BJ)": 1.38, "CCSD(T)": 1.41}], "agreement": {"margin": 0.05, "all methods": {"on_each_member's_sign": {"agree": 9, "disagree": 0}, "on_each_pair's_order": {"agree": 34, "disagree": 1, "too_close_to_tell": 1}}, "PBE0-D3(BJ) against ωB97M-V": {"on_each_member's_sign": {"agree": 9, "disagree": 0}, "on_each_pair's_order": {"agree": 35, "disagree": 1}, "mean_difference": -0.0267, "mean_absolute_difference_as_percent_of_the_mean_size": 5.7, "mean_absolute_difference_in_changes_between_members_as_percent_of_their_mean_size": 13.3}, "r²SCAN-D4 against ωB97M-V": {"on_each_member's_sign": {"agree": 9, "disagree": 0}, "on_each_pair's_order": {"agree": 34, "disagree": 1, "too_close_to_tell": 1}, "mean_difference": -0.05, "mean_absolute_difference_as_percent_of_the_mean_size": 7.9, "mean_absolute_difference_in_changes_between_members_as_percent_of_their_mean_size": 21.4}, "B2GP-PLYP-D3(BJ) against ωB97M-V": {"on_each_member's_sign": {"agree": 9, "disagree": 0}, "on_each_pair's_order": {"agree": 36, "disagree": 0}, "mean_difference": -0.0133, "mean_absolute_difference_as_percent_of_the_mean_size": 4.1, "mean_absolute_difference_in_changes_between_members_as_percent_of_their_mean_size": 10.8}, "CCSD(T) against ωB97M-V": {"on_each_member's_sign": {"agree": 8, "disagree": 0}, "on_each_pair's_order": {"agree": 28, "disagree": 0}, "mean_difference": -0.0288, "mean_absolute_difference_as_percent_of_the_mean_size": 3.1, "mean_absolute_difference_in_changes_between_members_as_percent_of_their_mean_size": 8.4}}}]}